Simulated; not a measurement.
{"material": "amorphous SiO₂/largely crystalline HfO₂ with an oxide layer of 50% Ba and 50% Ga", "family": "dipole layers between amorphous silica and largely crystalline hafnia", "design": {"dopant": "Ga", "codopant": "Ba", "share": 50}, "added_cations_1e14_per_cm2": {"Ba": 3.63, "Ga": 3.63}, "method": "Learned potentials made this structure. NEP89 quenched the two films, and PET-MAD relaxed them, and then, with every mass set to 25 u, melted the middle of the stack at 5000 K, held it at 3200 K for 4.5 ps, cooled it to 1400 K in 9 ps and then to 100 K, and relaxed it. r²SCAN at 500 eV (PAW, Γ point, dipole correction) then relaxed it for up to 12 steps, towards 0.12 eV/Å. Atoms tagged 0 stayed where the potentials put them, and those tagged 2 moved as one body. The undoped stacks' and crystalline oxides' values were calculated beforehand in the DFT code, with the same PAW files. A threshold shift is the vacuum step of a blank, which is the same stack with a layer of HfO₂, less this stack's.", "check_against_measurements": "This method missed its check: for six elements, differences between mean shifts were 0.32 V off, where 0.25 was allowed and predicting no change gives 0.44. That supports a large change's direction, and not its size. The other quantities are unchecked. No measured shift was compared for Ba. No measured shift was compared for Ga.", "limits": "There is no silicon channel, gate metal or fixed charge, and the layer was put at the interface by hand. The potentials have no explicit long-range electrostatics. PET-MAD's energies favour large dipoles more than r²SCAN's do, so it probably exaggerates differences between layers. The slab's free faces can set its gap. The melt's height is fixed by an assumed volume for each oxide, which the added thickness mostly repeats.", "note": "This is one small glass. Its step scatters from glass to glass by 0.6 to 1.2 V, depending on the layer, so only the mean of many is a prediction. A state's shares are as the DFT code divides it among the atoms, and another division would give other shares.", "zero_of_the_shifts": "The blank only adds HfO₂ to HfO₂, which should shift nothing, yet its vacuum step lies 0.26 ± 0.05 V from that of the stack with no layer, for an unknown cause. So the zero of these shifts is unsure by about that much, and those from the blank were mostly more negative than the measured ones.", "threshold_shift_of_all_cells_V": {"mean": -0.695, "standard_error": 0.082, "cells": 128, "mean_from_the_stack_with_no_layer": -0.43}, "r2SCAN": {"vacuum_step_hafnia_less_silica_eV": -0.779, "slab_gap_eV": 3.85, "highest_filled_state_shares": {"O": 0.94, "Si": 0.0, "Hf": 0.06, "Ba": 0.0, "Ga": 0.0}, "lowest_empty_state_shares": {"O": 0.61, "Si": 0.13, "Hf": 0.01, "Ba": 0.04, "Ga": 0.22}, "threshold_shift_V": -0.197, "largest_force_left_eV_per_angstrom": 0.09, "dopants": {"Ba": {"effective_coordination_number": 5.46, "oxygen_bond_angstrom": 2.73, "share_of_its_oxygens_on_Si": 0.62, "share_of_its_oxygens_on_Hf": 0.52}, "Ga": {"effective_coordination_number": 3.81, "oxygen_bond_angstrom": 1.85, "share_of_its_oxygens_on_Si": 0.73, "share_of_its_oxygens_on_Hf": 0.27}}, "Si_O_Si_bridges": 40, "oxygens_on_one_Si": 16, "O_O_bonds": 0}, "structure_from_the_learned_potentials": {"cell_angstrom": [10.5, 10.5, 29.0], "elements": "O O O O O O Si O Si Si Si O O O O O Si Si Si O O O O O O Si Si Si O O O Si O O O O Si O O O O Si O O O O Si Si O O Si Si O O Si O O O O O Si Si Si Si O O O Si O O O Si O O Hf O O Hf O Hf O O O Hf O Hf O O O O Hf O Hf Hf Hf Hf O O O O O O Hf O O O Hf O Hf O O O O Hf O O Hf Hf O O O Hf O O Hf O Hf O O O Hf Hf O O O Hf Hf O O O O Hf O O Ba O O Ba O O O O Ba O O O Ga O Ga Ba Ga Ga", "tags": "101110011011010001010010011000100001011110010000100011110011111001010101211122122221221112212111211211222111121122221212211221122111221221112221111111111111111111", "positions_angstrom": [[7.77, 2.479, 9.92], [5.072, 6.774, 6.46], [5.596, 4.072, 9.616], [9.735, 1.084, 11.871], [3.111, 8.45, 10.183], [7.881, 7.636, 6.122], [1.552, 8.604, 6.465], [5.711, 8.729, 10.652], [4.262, 5.009, 9.662], [4.148, 9.952, 6.297], [0.288, 0.99, 15.258], [1.12, 7.998, 11.857], [2.979, 3.093, 6.367], [0.891, 3.266, 11.711], [3.766, 5.393, 8.189], [9.77, 1.144, 8.554], [4.413, 2.364, 6.598], [4.374, 7.833, 10.995], [8.202, 1.289, 8.958], [4.717, 6.334, 10.457], [1.189, 4.68, 7.949], [5.832, 3.13, 6.29], [7.125, 4.73, 14.16], [2.469, 7.542, 7.329], [9.342, 5.638, 5.401], [1.501, 8.244, 10.293], [0.529, 7.162, 15.895], [9.357, 4.074, 5.848], [6.7, 7.83, 8.314], [0.802, 9.751, 7.328], [1.147, 6.814, 9.606], [0.252, 5.694, 8.81], [4.373, 0.968, 5.75], [9.897, 6.681, 7.809], [2.63, 5.498, 5.866], [8.176, 7.843, 10.458], [3.447, 0.871, 8.751], [9.671, 10.361, 15.037], [0.737, 9.625, 9.806], [5.769, 2.296, 11.597], [3.32, 2.61, 12.432], [7.42, 2.819, 6.57], [1.883, 1.278, 8.568], [3.034, 4.239, 10.387], [0.444, 3.66, 5.76], [4.423, 2.023, 8.187], [1.805, 4.212, 6.492], [0.62, 0.262, 8.568], [2.498, 5.078, 12.858], [3.784, 10.035, 7.89], [9.432, 7.019, 6.269], [6.34, 7.835, 6.736], [4.618, 0.472, 13.137], [9.707, 5.049, 9.841], [7.039, 8.72, 9.666], [10.193, 2.003, 16.372], [8.34, 2.939, 5.162], [7.462, 1.465, 7.503], [3.934, 7.628, 12.559], [3.825, 0.858, 10.404], [2.4, 3.833, 11.827], [10.316, 2.362, 12.572], [8.156, 4.671, 12.971], [3.541, 6.37, 6.915], [8.438, 3.956, 7.246], [7.618, 10.262, 9.464], [2.795, 9.296, 5.592], [6.58, 3.301, 10.64], [5.598, 9.187, 6.172], [1.793, 0.499, 15.658], [0.24, 7.899, 5.726], [4.372, 1.449, 11.876], [7.775, 3.237, 21.82], [4.01, 6.789, 18.156], [2.602, 6.861, 19.721], [8.677, 3.37, 18.071], [7.775, 10.238, 21.82], [3.936, 1.483, 22.317], [3.734, 4.93, 20.143], [1.271, 6.732, 23.412], [7.819, 1.485, 23.777], [10.303, 6.734, 22.018], [10.302, 3.234, 22.02], [7.43, 3.307, 19.665], [2.566, 4.983, 23.788], [1.272, 3.232, 23.413], [8.815, 8.593, 20.246], [8.983, 6.579, 18.184], [0.953, 0.424, 18.748], [7.818, 4.985, 23.775], [6.526, 3.232, 23.407], [1.38, 8.198, 16.845], [9.189, 4.983, 22.304], [4.849, 1.448, 18.359], [4.843, 4.838, 18.129], [7.509, 10.196, 19.673], [0.125, 1.483, 23.833], [6.482, 5.217, 19.35], [6.95, 10.001, 14.918], [5.379, 1.482, 23.838], [4.873, 4.864, 16.196], [6.641, 7.976, 16.793], [1.272, 10.232, 23.413], [0.124, 4.984, 23.834], [2.525, 6.736, 21.831], [3.473, 10.037, 18.039], [10.116, 4.969, 18.312], [8.945, 4.926, 20.204], [8.23, 9.178, 16.242], [10.301, 10.232, 22.021], [3.449, 3.254, 18.045], [8.64, 10.353, 17.883], [5.05, 10.233, 22.025], [6.525, 6.732, 23.406], [2.566, 1.486, 23.789], [5.378, 8.482, 23.838], [5.124, 8.558, 17.994], [9.189, 1.483, 22.305], [3.456, 1.511, 20.038], [2.524, 3.237, 21.83], [7.776, 6.737, 21.82], [7.838, 6.827, 19.714], [9.508, 7.768, 15.61], [2.566, 8.485, 23.786], [3.938, 8.482, 22.315], [1.302, 8.297, 19.745], [9.946, 1.516, 18.329], [5.378, 4.982, 23.838], [7.818, 8.484, 23.774], [6.311, 1.486, 19.923], [2.301, 9.979, 19.763], [2.353, 3.408, 19.723], [0.124, 8.482, 23.835], [5.05, 3.233, 22.025], [1.323, 5.341, 19.374], [6.526, 10.232, 23.407], [9.189, 8.483, 22.304], [0.598, 3.076, 18.914], [8.86, 1.468, 20.098], [3.847, 8.535, 20.191], [5.05, 6.732, 22.023], [3.936, 4.982, 22.316], [2.524, 10.239, 21.83], [6.064, 10.368, 18.082], [2.934, 3.162, 15.335], [6.03, 3.094, 18.089], [4.88, 1.451, 16.118], [9.402, 9.261, 12.666], [0.454, 5.662, 16.582], [8.885, 6.084, 12.598], [0.626, 1.946, 13.957], [6.434, 8.323, 19.513], [5.541, 6.76, 14.696], [1.401, 7.12, 14.522], [4.221, 9.059, 15.74], [9.126, 3.385, 13.125], [2.533, 9.521, 16.418], [7.346, 4.527, 11.456], [5.145, 0.016, 14.927], [7.295, 2.75, 15.759], [2.189, 6.918, 12.942], [8.626, 6.11, 10.787]]}, "structure_after_r2SCAN": {"cell_angstrom": [10.5, 10.5, 29.0], "elements": "O O O O O O Si O Si Si Si O O O O O Si Si Si O O O O O O Si Si Si O O O Si O O O O Si O O O O Si O O O O Si Si O O Si Si O O Si O O O O O Si Si Si Si O O O Si O O O Si O O Hf O O Hf O Hf O O O Hf O Hf O O O O Hf O Hf Hf Hf Hf O O O O O O Hf O O O Hf O Hf O O O O Hf O O Hf Hf O O O Hf O O Hf O Hf O O O Hf Hf O O O Hf Hf O O O O Hf O O Ba O O Ba O O O O Ba O O O Ga O Ga Ba Ga Ga", "tags": "101110011011010001010010011000100001011110010000100011110011111001010101211122122221221112212111211211222111121122221212211221122111221221112221111111111111111111", "positions_angstrom": [[7.78, 2.503, 9.891], [5.072, 6.774, 6.46], [5.688, 4.13, 9.486], [9.728, 1.194, 11.613], [3.141, 8.435, 10.094], [7.881, 7.636, 6.122], [1.552, 8.604, 6.465], [5.722, 8.789, 10.616], [4.353, 5.043, 9.626], [4.148, 9.952, 6.297], [0.359, 1.192, 15.036], [1.166, 8.019, 11.8], [2.979, 3.093, 6.367], [0.907, 3.362, 11.478], [3.766, 5.393, 8.189], [9.77, 1.144, 8.554], [4.413, 2.364, 6.598], [4.41, 7.86, 10.926], [8.202, 1.289, 8.958], [4.821, 6.381, 10.385], [1.189, 4.68, 7.949], [5.832, 3.13, 6.29], [7.198, 4.822, 14.099], [2.469, 7.542, 7.329], [9.342, 5.638, 5.401], [1.534, 8.242, 10.245], [0.585, 7.412, 15.718], [9.357, 4.074, 5.848], [6.7, 7.83, 8.314], [0.802, 9.751, 7.328], [1.158, 6.808, 9.581], [0.252, 5.694, 8.81], [4.373, 0.968, 5.75], [9.897, 6.681, 7.809], [2.63, 5.498, 5.866], [8.195, 7.89, 10.422], [3.447, 0.871, 8.751], [9.706, 10.593, 14.849], [0.746, 9.619, 9.79], [5.726, 2.408, 11.508], [3.286, 2.632, 12.378], [7.42, 2.819, 6.57], [1.883, 1.278, 8.568], [3.157, 4.268, 10.37], [0.444, 3.66, 5.76], [4.423, 2.023, 8.187], [1.805, 4.212, 6.492], [0.62, 0.262, 8.568], [2.463, 5.108, 12.794], [3.784, 10.035, 7.89], [9.432, 7.019, 6.269], [6.34, 7.835, 6.736], [4.676, 0.512, 13.02], [9.688, 5.053, 9.813], [7.047, 8.746, 9.644], [10.295, 2.278, 16.099], [8.34, 2.939, 5.162], [7.462, 1.465, 7.503], [3.982, 7.647, 12.478], [3.819, 0.857, 10.379], [2.413, 3.87, 11.747], [10.328, 2.456, 12.333], [8.194, 4.755, 12.887], [3.541, 6.37, 6.915], [8.438, 3.956, 7.246], [7.618, 10.28, 9.447], [2.795, 9.296, 5.592], [6.605, 3.365, 10.571], [5.598, 9.187, 6.172], [1.853, 0.689, 15.424], [0.24, 7.899, 5.726], [4.366, 1.512, 11.812], [7.814, 3.638, 21.547], [4.033, 7.157, 17.918], [2.607, 7.244, 19.45], [8.731, 3.715, 17.8], [7.813, 10.64, 21.548], [3.975, 1.885, 22.044], [3.774, 5.318, 19.869], [1.31, 7.134, 23.139], [7.858, 1.887, 23.504], [10.342, 7.136, 21.745], [10.341, 3.636, 21.747], [7.467, 3.697, 19.387], [2.605, 5.384, 23.515], [1.31, 3.634, 23.14], [8.869, 8.993, 19.967], [9.097, 7.001, 17.932], [1.017, 0.804, 18.471], [7.857, 5.386, 23.502], [6.564, 3.633, 23.134], [1.381, 8.455, 16.709], [9.227, 5.385, 22.032], [4.897, 1.824, 18.121], [4.869, 5.207, 17.874], [7.549, 10.573, 19.426], [0.164, 1.884, 23.56], [6.539, 5.612, 19.049], [7.011, 10.258, 14.806], [5.418, 1.883, 23.565], [4.777, 5.259, 15.951], [6.734, 8.255, 16.685], [1.31, 10.633, 23.14], [0.163, 5.385, 23.561], [2.564, 7.138, 21.558], [3.503, 10.388, 17.797], [10.149, 5.315, 18.09], [8.976, 5.315, 19.928], [8.32, 9.409, 16.086], [10.34, 10.634, 21.749], [3.495, 3.612, 17.805], [8.672, 10.726, 17.622], [5.088, 10.634, 21.752], [6.564, 7.133, 23.133], [2.605, 1.888, 23.516], [5.417, 8.883, 23.565], [5.148, 8.907, 17.819], [9.228, 1.885, 22.032], [3.503, 1.896, 19.79], [2.562, 3.639, 21.557], [7.815, 7.138, 21.547], [7.891, 7.224, 19.433], [9.583, 8.005, 15.334], [2.605, 8.886, 23.514], [3.977, 8.884, 22.042], [1.336, 8.699, 19.528], [10.003, 1.876, 18.076], [5.417, 5.384, 23.565], [7.856, 8.886, 23.502], [6.36, 1.894, 19.666], [2.343, 10.366, 19.51], [2.393, 3.791, 19.47], [0.163, 8.883, 23.562], [5.088, 3.634, 21.752], [1.348, 5.703, 19.158], [6.564, 10.633, 23.134], [9.228, 8.884, 22.032], [0.663, 3.442, 18.618], [8.917, 1.857, 19.835], [3.891, 8.915, 19.91], [5.089, 7.133, 21.75], [3.975, 5.384, 22.044], [2.562, 10.64, 21.558], [6.089, 10.723, 17.874], [2.916, 3.466, 15.203], [6.072, 3.469, 17.804], [4.917, 1.735, 15.905], [9.514, 9.373, 12.544], [0.5, 5.898, 16.35], [8.924, 6.161, 12.514], [0.682, 2.045, 13.674], [6.478, 8.712, 19.33], [5.731, 7.019, 14.553], [1.563, 7.376, 14.429], [4.295, 9.278, 15.614], [9.153, 3.457, 12.952], [2.574, 9.736, 16.233], [7.342, 4.605, 11.392], [5.191, 0.236, 14.816], [7.453, 2.774, 15.565], [2.255, 6.956, 12.866], [8.614, 6.153, 10.716]]}, "run_times": ["melt and quench of 2 cells with the learned potential PET-MAD, 64 runs (162 atoms): 2,363 to 5,085 s each on 4 vCPUs (AMD EPYC, Intel Xeon).", "r²SCAN relaxation, 128 runs (162 atoms): 105 to 721 s each on 16 vCPUs (AMD EPYC, Intel Xeon).", "HSE06 single point, 4 runs (162 atoms): 420 to 1,134 s each on 16 vCPUs (AMD EPYC, Intel Xeon)."]}